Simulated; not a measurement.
{"material": "amorphous Tm₀.₈Ti₀.₂O₁.₆ on GaN", "family": "amorphous insulators on GaN and silicon carbide", "design": {"channel": "GaN", "host": "Tm", "guest": "Ti", "share": 0.2, "nitrogen": 0}, "what": "one periodic stack of amorphous Tm₀.₈Ti₀.₂O₁.₆ and GaN(0001), with two interfaces", "formula": "Ga120Ti8Tm32H18N120O73", "method": "Quenched from the melt with the learned potential PET-MAD, and partly relaxed in r²SCAN (our DFT code) with the channel's inner planes held. The barriers use this stack's line-up, HSE06 edges for the channel, and dielectric-dependent PBE0 edges for the vibrating glass. The channel is two mirrored halves, whose backs are capped with hydrogen and face each other across a gap.", "check_against_measurements": {"summary": "Barriers for holes were compared with 18 photoemission values from three groups, mostly of simple oxides on GaN. A change of insulator within one group's values was 0.63 eV off, against 1.03 eV for predicting no change, but among the metal oxides alone it was hardly better than predicting no change. Barriers for electrons failed the same check (1.6 eV off, no better than no change), and oxynitrides, the interface's own dipole and the other properties are unchecked.", "properties": {"barrier for holes": {"bar": "missed, with an error in a change of 0.63 eV, where 0.5 was allowed and predicting no change gives 1.03", "least_change_taken_as_resolved": "0.65 eV"}}, "failed": {"barrier for electrons": "an error in a change of 1.63 eV, against a bar of 0.50 and 1.60 for predicting no change"}}, "known_limit": "Against 12 measured cases on GaN and SiC, ten of this method's conduction edges were within about 0.8 eV, as often high as low. MgO's was about 3 eV too low, and that of an oxide of Al and Ti 1.5 eV too high. So a change in the barrier for electrons between insulators was no better than predicting none. Where our DFT code holds a lanthanide's 4f shell in the core, it uses pslibrary's PAW files with an added f projector. That projector was set by agreement with VASP, so a repeat in VASP isn't wholly independent.", "caveats": ["The learned potential treated Tm as Lu. DFT has Tm with its 4f shell in the core, so the edges leave out any 4f levels.", "By our own rule, a cell is partly crystallised if its cations' strongest Bragg peak is over half a perfect crystal's. Glassy ones have 0.15 to 0.4 of it, and some lie between.", "The hybrid's gaps of these glasses can miss those of real films by about 2 eV either way. Silica's is 9.9 eV against a measured 8.9 (Afanas'ev and Stesmans, 2000), and MgO's barriers on GaN are 2.3 eV for holes and 0.1 for electrons, against a measured 1.2 and 2.8 (Supardan and colleagues, 2019)."], "quench_ps": 13.8, "partly_crystallised": false, "strongest_bragg_peak_of_the_cations": 0.345, "barriers_ev": {"electrons": 1.493, "holes": 0.951}, "r2scan_gap_at_one_k_point_ev": 2.267, "largest_force_left_ev_angstrom": 0.051, "structure_from_learned_potential": {"lattice_angstrom": [[9.567, 5.524, 0.0], [-9.567, 5.524, 0.0], [0.0, 0.0, 44.825]], "sites_fractional": [["Ga", 0.9927, 0.4964, 0.6255], ["Ga", 0.1634, 0.8303, 0.6261], ["Ga", 0.9968, 0.9977, 0.6256], ["Ga", 0.1579, 0.3288, 0.6259], ["Ga", 0.3307, 0.6642, 0.6244], ["Ga", 0.3272, 0.1657, 0.6249], ["Ga", 0.495, 0.4986, 0.6247], ["Ga", 0.6611, 0.8302, 0.6241], ["Ga", 0.4971, 0.9962, 0.624], ["Ga", 0.6604, 0.3304, 0.6259], ["Ga", 0.8286, 0.6633, 0.6252], ["Ga", 0.8285, 0.1624, 0.6256], ["N", 0.1621, 0.6638, 0.6119], ["N", 0.3291, 0.9976, 0.6119], ["N", 0.1599, 0.1637, 0.6111], ["N", 0.3265, 0.4943, 0.6111], ["N", 0.4956, 0.8301, 0.61], ["N", 0.4963, 0.3326, 0.6112], ["N", 0.6632, 0.6645, 0.6113], ["N", 0.8299, 0.9969, 0.6117], ["N", 0.6644, 0.1659, 0.6113], ["N", 0.8269, 0.4971, 0.6114], ["N", 0.9963, 0.8308, 0.6117], ["N", 0.9931, 0.3294, 0.6114], ["Ga", 0.166, 0.6664, 0.5681], ["Ga", 0.3326, 0.9996, 0.568], ["Ga", 0.1657, 0.1665, 0.5678], ["Ga", 0.3323, 0.4989, 0.5678], ["Ga", 0.4993, 0.8329, 0.5671], ["Ga", 0.4999, 0.3333, 0.5678], ["Ga", 0.6665, 0.6663, 0.5676], ["Ga", 0.8333, 0.9999, 0.5678], ["Ga", 0.6669, 0.1672, 0.5678], ["Ga", 0.8325, 0.4995, 0.5679], ["Ga", 0.9998, 0.8332, 0.568], ["Ga", 0.9993, 0.3328, 0.5679], ["N", 0.0, 0.5, 0.5537], ["N", 0.1667, 0.8333, 0.5537], ["N", 0.0, 0.0, 0.5537], ["N", 0.1667, 0.3333, 0.5537], ["N", 0.3333, 0.6667, 0.5537], ["N", 0.3333, 0.1667, 0.5537], ["N", 0.5, 0.5, 0.5537], ["N", 0.6667, 0.8333, 0.5537], ["N", 0.5, 0.0, 0.5537], ["N", 0.6667, 0.3333, 0.5537], ["N", 0.8333, 0.6667, 0.5537], ["N", 0.8333, 0.1667, 0.5537], ["Ga", 0.0, 0.5, 0.5101], ["Ga", 0.1667, 0.8333, 0.5101], ["Ga", 0.0, 0.0, 0.5101], ["Ga", 0.1667, 0.3333, 0.5101], ["Ga", 0.3333, 0.6667, 0.5101], ["Ga", 0.3333, 0.1667, 0.5101], ["Ga", 0.5, 0.5, 0.5101], ["Ga", 0.6667, 0.8333, 0.5101], ["Ga", 0.5, 0.0, 0.5101], ["Ga", 0.6667, 0.3333, 0.5101], ["Ga", 0.8333, 0.6667, 0.5101], ["Ga", 0.8333, 0.1667, 0.5101], ["N", 0.1667, 0.6667, 0.4958], ["N", 0.3333, 1.0, 0.4958], ["N", 0.1667, 0.1667, 0.4958], ["N", 0.3333, 0.5, 0.4958], ["N", 0.5, 0.8333, 0.4958], ["N", 0.5, 0.3333, 0.4958], ["N", 0.6667, 0.6667, 0.4958], ["N", 0.8333, 1.0, 0.4958], ["N", 0.6667, 0.1667, 0.4958], ["N", 0.8333, 0.5, 0.4958], ["N", 0.0, 0.8333, 0.4958], ["N", 1.0, 0.3333, 0.4958], ["Ga", 0.1667, 0.6667, 0.4521], ["Ga", 0.3333, 1.0, 0.4521], ["Ga", 0.1667, 0.1667, 0.4521], ["Ga", 0.3333, 0.5, 0.4521], ["Ga", 0.5, 0.8333, 0.4521], ["Ga", 0.5, 0.3333, 0.4521], ["Ga", 0.6667, 0.6667, 0.4521], ["Ga", 0.8333, 1.0, 0.4521], ["Ga", 0.6667, 0.1667, 0.4521], ["Ga", 0.8333, 0.5, 0.4521], ["Ga", 0.0, 0.8333, 0.4521], ["Ga", 1.0, 0.3333, 0.4521], ["N", 0.0, 0.5, 0.4378], ["N", 0.1667, 0.8333, 0.4378], ["N", 0.0, 0.0, 0.4378], ["N", 0.1667, 0.3333, 0.4378], ["N", 0.3333, 0.6667, 0.4378], ["N", 0.3333, 0.1667, 0.4378], ["N", 0.5, 0.5, 0.4378], ["N", 0.6667, 0.8333, 0.4378], ["N", 0.5, 0.0, 0.4378], ["N", 0.6667, 0.3333, 0.4378], ["N", 0.8333, 0.6667, 0.4378], ["N", 0.8333, 0.1667, 0.4378], ["Ga", 0.0, 0.5, 0.3942], ["Ga", 0.1667, 0.8333, 0.3942], ["Ga", 0.0, 0.0, 0.3942], ["Ga", 0.1667, 0.3333, 0.3942], ["Ga", 0.3333, 0.6667, 0.3942], ["Ga", 0.3333, 0.1667, 0.3942], ["Ga", 0.5, 0.5, 0.3942], ["Ga", 0.6667, 0.8333, 0.3942], ["Ga", 0.5, 0.0, 0.3942], ["Ga", 0.6667, 0.3333, 0.3942], ["Ga", 0.8333, 0.6667, 0.3942], ["Ga", 0.8333, 0.1667, 0.3942], ["N", 0.1667, 0.6667, 0.3799], ["N", 0.3333, 1.0, 0.3799], ["N", 0.1667, 0.1667, 0.3799], ["N", 0.3333, 0.5, 0.3799], ["N", 0.5, 0.8333, 0.3799], ["N", 0.5, 0.3333, 0.3799], ["N", 0.6667, 0.6667, 0.3799], ["N", 0.8333, 1.0, 0.3799], ["N", 0.6667, 0.1667, 0.3799], ["N", 0.8333, 0.5, 0.3799], ["N", 0.0, 0.8333, 0.3799], ["N", 1.0, 0.3333, 0.3799], ["H", 0.3333, 1.0, 0.3571], ["H", 0.1667, 0.1667, 0.3571], ["H", 0.3333, 0.5, 0.3571], ["H", 0.5, 0.8333, 0.3571], ["H", 0.6667, 0.6667, 0.3571], ["H", 0.6667, 0.1667, 0.3571], ["H", 0.8333, 0.5, 0.3571], ["H", 0.0, 0.8333, 0.3571], ["H", 1.0, 0.3333, 0.3571], ["Ga", 0.0003, 0.5028, 0.001], ["Ga", 0.1638, 0.8376, 0.0016], ["Ga", 0.0026, 0.0095, 0.0025], ["Ga", 0.1696, 0.337, 0.999], ["Ga", 0.3335, 0.674, 0.9985], ["Ga", 0.3381, 0.1721, 0.9998], ["Ga", 0.5044, 0.5074, 0.9988], ["Ga", 0.6719, 0.8357, 0.9985], ["Ga", 0.4961, 0.0037, 0.0001], ["Ga", 0.6683, 0.3377, 0.0005], ["Ga", 0.8326, 0.6676, 0.0029], ["Ga", 0.8338, 0.1692, 0.0001], ["N", 0.1654, 0.6696, 0.0144], ["N", 0.3328, 0.0043, 0.0148], ["N", 0.1737, 0.1748, 0.0145], ["N", 0.3353, 0.5062, 0.0127], ["N", 0.5022, 0.8381, 0.0128], ["N", 0.5039, 0.34, 0.0142], ["N", 0.6663, 0.67, 0.015], ["N", 0.8329, 0.005, 0.0149], ["N", 0.6661, 0.1692, 0.0136], ["N", 0.8344, 0.5003, 0.0152], ["N", 0.9978, 0.8383, 0.0155], ["N", 0.002, 0.335, 0.0137], ["Ga", 0.1669, 0.6669, 0.058], ["Ga", 0.3336, 0.0009, 0.0582], ["Ga", 0.1683, 0.1683, 0.0581], ["Ga", 0.3339, 0.501, 0.057], ["Ga", 0.5005, 0.8338, 0.0571], ["Ga", 0.5006, 0.3346, 0.0578], ["Ga", 0.6659, 0.6671, 0.0581], ["Ga", 0.8326, 0.0002, 0.0581], ["Ga", 0.6667, 0.1669, 0.0577], ["Ga", 0.8334, 0.4996, 0.0586], ["Ga", 0.9999, 0.834, 0.0586], ["Ga", 0.0006, 0.3331, 0.0577], ["N", 0.0, 0.5, 0.0722], ["N", 0.1667, 0.8333, 0.0722], ["N", 0.0, 0.0, 0.0722], ["N", 0.1667, 0.3333, 0.0722], ["N", 0.3333, 0.6667, 0.0722], ["N", 0.3333, 0.1667, 0.0722], ["N", 0.5, 0.5, 0.0722], ["N", 0.6667, 0.8333, 0.0722], ["N", 0.5, 0.0, 0.0722], ["N", 0.6667, 0.3333, 0.0722], ["N", 0.8333, 0.6667, 0.0722], ["N", 0.8333, 0.1667, 0.0722], ["Ga", 0.0, 0.5, 0.1159], ["Ga", 0.1667, 0.8333, 0.1159], ["Ga", 0.0, 0.0, 0.1159], ["Ga", 0.1667, 0.3333, 0.1159], ["Ga", 0.3333, 0.6667, 0.1159], ["Ga", 0.3333, 0.1667, 0.1159], ["Ga", 0.5, 0.5, 0.1159], ["Ga", 0.6667, 0.8333, 0.1159], ["Ga", 0.5, 0.0, 0.1159], ["Ga", 0.6667, 0.3333, 0.1159], ["Ga", 0.8333, 0.6667, 0.1159], ["Ga", 0.8333, 0.1667, 0.1159], ["N", 0.1667, 0.6667, 0.1302], ["N", 0.3333, 1.0, 0.1302], ["N", 0.1667, 0.1667, 0.1302], ["N", 0.3333, 0.5, 0.1302], ["N", 0.5, 0.8333, 0.1302], ["N", 0.5, 0.3333, 0.1302], ["N", 0.6667, 0.6667, 0.1302], ["N", 0.8333, 1.0, 0.1302], ["N", 0.6667, 0.1667, 0.1302], ["N", 0.8333, 0.5, 0.1302], ["N", 0.0, 0.8333, 0.1302], ["N", 1.0, 0.3333, 0.1302], ["Ga", 0.1667, 0.6667, 0.1738], ["Ga", 0.3333, 1.0, 0.1738], ["Ga", 0.1667, 0.1667, 0.1738], ["Ga", 0.3333, 0.5, 0.1738], ["Ga", 0.5, 0.8333, 0.1738], ["Ga", 0.5, 0.3333, 0.1738], ["Ga", 0.6667, 0.6667, 0.1738], ["Ga", 0.8333, 1.0, 0.1738], ["Ga", 0.6667, 0.1667, 0.1738], ["Ga", 0.8333, 0.5, 0.1738], ["Ga", 0.0, 0.8333, 0.1738], ["Ga", 1.0, 0.3333, 0.1738], ["N", 0.0, 0.5, 0.1881], ["N", 0.1667, 0.8333, 0.1881], ["N", 0.0, 0.0, 0.1881], ["N", 0.1667, 0.3333, 0.1881], ["N", 0.3333, 0.6667, 0.1881], ["N", 0.3333, 0.1667, 0.1881], ["N", 0.5, 0.5, 0.1881], ["N", 0.6667, 0.8333, 0.1881], ["N", 0.5, 0.0, 0.1881], ["N", 0.6667, 0.3333, 0.1881], ["N", 0.8333, 0.6667, 0.1881], ["N", 0.8333, 0.1667, 0.1881], ["Ga", 0.0, 0.5, 0.2318], ["Ga", 0.1667, 0.8333, 0.2318], ["Ga", 0.0, 0.0, 0.2318], ["Ga", 0.1667, 0.3333, 0.2318], ["Ga", 0.3333, 0.6667, 0.2318], ["Ga", 0.3333, 0.1667, 0.2318], ["Ga", 0.5, 0.5, 0.2318], ["Ga", 0.6667, 0.8333, 0.2318], ["Ga", 0.5, 0.0, 0.2318], ["Ga", 0.6667, 0.3333, 0.2318], ["Ga", 0.8333, 0.6667, 0.2318], ["Ga", 0.8333, 0.1667, 0.2318], ["N", 0.1667, 0.6667, 0.246], ["N", 0.3333, 1.0, 0.246], ["N", 0.1667, 0.1667, 0.246], ["N", 0.3333, 0.5, 0.246], ["N", 0.5, 0.8333, 0.246], ["N", 0.5, 0.3333, 0.246], ["N", 0.6667, 0.6667, 0.246], ["N", 0.8333, 1.0, 0.246], ["N", 0.6667, 0.1667, 0.246], ["N", 0.8333, 0.5, 0.246], ["N", 0.0, 0.8333, 0.246], ["N", 1.0, 0.3333, 0.246], ["H", 0.3333, 1.0, 0.2688], ["H", 0.1667, 0.1667, 0.2688], ["H", 0.3333, 0.5, 0.2688], ["H", 0.5, 0.8333, 0.2688], ["H", 0.6667, 0.6667, 0.2688], ["H", 0.6667, 0.1667, 0.2688], ["H", 0.8333, 0.5, 0.2688], ["H", 0.0, 0.8333, 0.2688], ["H", 1.0, 0.3333, 0.2688], ["O", 0.8256, 0.1759, 0.9571], ["Tm", 0.3204, 0.3449, 0.6912], ["Tm", 0.376, 0.921, 0.8162], ["O", 0.5174, 0.5103, 0.9574], ["Tm", 0.1313, 0.5809, 0.8158], ["O", 0.787, 0.9893, 0.7203], ["Tm", 0.6427, 0.9787, 0.9367], ["O", 0.327, 0.182, 0.6651], ["O", 0.9774, 0.4804, 0.666], ["O", 0.982, 0.9739, 0.9039], ["O", 0.7996, 0.6927, 0.8994], ["O", 0.6259, 0.658, 0.7144], ["O", 0.0104, 0.0304, 0.962], ["Ti", 0.6478, 0.9825, 0.689], ["Tm", 0.2861, 0.8422, 0.9296], ["O", 0.1867, 0.0441, 0.7758], ["O", 0.1383, 0.314, 0.667], ["O", 0.3461, 0.527, 0.8952], ["Ti", 0.8397, 0.3436, 0.9366], ["O", 0.7495, 0.5961, 0.7722], ["O", 0.4711, 0.8702, 0.9026], ["Tm", 0.8033, 0.8708, 0.875], ["O", 0.6967, 0.668, 0.8299], ["Ti", 0.4951, 0.1711, 0.9308], ["O", 0.5994, 0.7965, 0.7693], ["O", 0.338, 0.6541, 0.6651], ["O", 0.5207, 0.3332, 0.9072], ["O", 0.4453, 0.3887, 0.8442], ["O", 0.1753, 0.14, 0.8438], ["Tm", 0.6877, 0.5241, 0.9316], ["O", 0.6346, 0.1176, 0.7129], ["O", 0.1739, 0.2223, 0.7281], ["Tm", 0.0924, 0.3636, 0.761], ["O", 0.1217, 0.7644, 0.7976], ["O", 0.7773, 0.0261, 0.899], ["O", 0.7188, 0.1935, 0.772], ["O", 0.8766, 0.8646, 0.7898], ["Tm", 0.6202, 0.0291, 0.8682], ["O", 0.5081, 0.8298, 0.7131], ["Ti", 0.9481, 0.6896, 0.8805], ["O", 0.8481, 0.4791, 0.9058], ["O", 0.9812, 0.8248, 0.7234], ["Ti", 0.301, 0.1867, 0.7501], ["O", 0.9586, 0.4257, 0.7878], ["O", 0.47, 0.3164, 0.7161], ["O", 0.9899, 0.1848, 0.7856], ["O", 0.9757, 0.8321, 0.8534], ["O", 0.8341, 0.657, 0.9623], ["O", 0.9911, 0.9822, 0.668], ["Tm", 0.3699, 0.6906, 0.7519], ["O", 0.497, 0.515, 0.6666], ["Tm", 0.0409, 0.0523, 0.8077], ["Tm", 0.8263, 0.1928, 0.8108], ["Tm", 0.9734, 0.8449, 0.9415], ["O", 0.5796, 0.802, 0.8615], ["Tm", 0.99, 0.1474, 0.9269], ["O", 0.6594, 0.3795, 0.8129], ["O", 0.5987, 0.9896, 0.8147], ["O", 0.1927, 0.2275, 0.9004], ["O", 0.6355, 0.8273, 0.6652], ["O", 0.685, 0.3426, 0.9574], ["O", 0.6939, 0.8479, 0.9583], ["O", 0.9863, 0.4758, 0.9589], ["Tm", 0.6599, 0.4956, 0.6973], ["O", 0.1759, 0.3402, 0.9566], ["O", 0.3223, 0.0449, 0.7289], ["O", 0.7872, 0.4458, 0.7232], ["Tm", 0.1563, 0.5494, 0.6939], ["Tm", 0.9852, 0.1412, 0.6986], ["Tm", 0.8882, 0.697, 0.8113], ["Ti", 0.4969, 0.6755, 0.6905], ["Tm", 0.2488, 0.3472, 0.8599], ["O", 0.8327, 0.67, 0.6673], ["O", 0.4824, 0.0146, 0.9578], ["Tm", 0.6085, 0.9971, 0.7547], ["O", 0.3922, 0.3328, 0.7741], ["O", 0.3379, 0.5386, 0.715], ["Tm", 0.7778, 0.7896, 0.7473], ["O", 0.4461, 0.0751, 0.8502], ["O", 0.6513, 0.3262, 0.6674], ["Tm", 0.7697, 0.4051, 0.7696], ["O", 0.958, 0.5833, 0.848], ["O", 0.2141, 0.6632, 0.898], ["O", 0.1503, 0.8505, 0.9614], ["O", 0.6501, 0.1759, 0.9114], ["Tm", 0.9347, 0.3992, 0.8709], ["O", 0.8433, 0.0152, 0.8357], ["O", 0.3239, 0.7338, 0.8409], ["Tm", 0.3523, 0.3486, 0.9326], ["Tm", 0.1774, 0.5122, 0.9317], ["Tm", 0.5493, 0.48, 0.804], ["Tm", 0.17, 0.0287, 0.8817], ["Tm", 0.565, 0.2922, 0.8561], ["O", 0.7535, 0.2431, 0.8519], ["Tm", 0.1782, 0.8534, 0.752], ["O", 0.3761, 0.2014, 0.9589], ["O", 0.0899, 0.8073, 0.9036], ["O", 0.3103, 0.687, 0.9579], ["Tm", 0.4571, 0.1347, 0.6924], ["O", 0.003, 0.3406, 0.7174], ["O", 0.1403, 0.8224, 0.6677], ["Ti", 0.3859, 0.7051, 0.879], ["O", 0.5136, 0.0003, 0.6647], ["O", 0.982, 0.3347, 0.9114], ["O", 0.2538, 0.5398, 0.7841], ["O", 0.1851, 0.676, 0.7312], ["Ti", 0.9904, 0.8233, 0.6832], ["O", 0.8164, 0.1366, 0.6679], ["O", 0.3905, 0.8881, 0.7689], ["Tm", 0.67, 0.8356, 0.815], ["O", 0.0947, 0.4024, 0.8445], ["O", 0.3467, 0.0491, 0.9092], ["Tm", 0.8199, 0.32, 0.694]]}, "structure_after_r2scan": {"lattice_angstrom": [[9.567, 5.524, 0.0], [-9.567, 5.524, 0.0], [0.0, 0.0, 44.825]], "sites_fractional": [["Ga", 0.995, 0.4956, 0.6258], ["Ga", 0.1662, 0.8294, 0.6264], ["Ga", 0.999, 0.9966, 0.6258], ["Ga", 0.1605, 0.3282, 0.6265], ["Ga", 0.3334, 0.6633, 0.6247], ["Ga", 0.3291, 0.1647, 0.6253], ["Ga", 0.4971, 0.4976, 0.625], ["Ga", 0.6634, 0.8294, 0.6242], ["Ga", 0.5, 0.9953, 0.6242], ["Ga", 0.6628, 0.3293, 0.6261], ["Ga", 0.8308, 0.6624, 0.6253], ["Ga", 0.8311, 0.161, 0.6259], ["N", 0.1646, 0.663, 0.612], ["N", 0.3318, 0.9969, 0.6121], ["N", 0.1619, 0.1629, 0.6113], ["N", 0.3288, 0.4935, 0.6112], ["N", 0.498, 0.8293, 0.61], ["N", 0.4983, 0.3315, 0.6113], ["N", 0.6653, 0.6637, 0.6113], ["N", 0.8322, 0.9958, 0.6117], ["N", 0.6672, 0.1651, 0.6114], ["N", 0.8293, 0.4965, 0.6115], ["N", 0.9989, 0.83, 0.6118], ["N", 0.9954, 0.3285, 0.6116], ["Ga", 0.1664, 0.6663, 0.5683], ["Ga", 0.3329, 0.9995, 0.5682], ["Ga", 0.166, 0.1666, 0.5681], ["Ga", 0.3324, 0.4987, 0.568], ["Ga", 0.4995, 0.8328, 0.5672], ["Ga", 0.5001, 0.3333, 0.568], ["Ga", 0.6666, 0.6662, 0.5678], ["Ga", 0.8337, 1.0, 0.568], ["Ga", 0.6674, 0.1671, 0.568], ["Ga", 0.8327, 0.4994, 0.5681], ["Ga", 0.0, 0.8331, 0.5682], ["Ga", 0.9996, 0.3327, 0.5682], ["N", 0.0, 0.5, 0.5537], ["N", 0.1667, 0.8333, 0.5537], ["N", 0.0, 0.0, 0.5537], ["N", 0.1667, 0.3333, 0.5537], ["N", 0.3333, 0.6667, 0.5537], ["N", 0.3333, 0.1667, 0.5537], ["N", 0.5, 0.5, 0.5537], ["N", 0.6667, 0.8333, 0.5537], ["N", 0.5, 0.0, 0.5537], ["N", 0.6667, 0.3333, 0.5537], ["N", 0.8333, 0.6667, 0.5537], ["N", 0.8333, 0.1667, 0.5537], ["Ga", 0.0, 0.5, 0.5101], ["Ga", 0.1667, 0.8333, 0.5101], ["Ga", 0.0, 0.0, 0.5101], ["Ga", 0.1667, 0.3333, 0.5101], ["Ga", 0.3333, 0.6667, 0.5101], ["Ga", 0.3333, 0.1667, 0.5101], ["Ga", 0.5, 0.5, 0.5101], ["Ga", 0.6667, 0.8333, 0.5101], ["Ga", 0.5, 0.0, 0.5101], ["Ga", 0.6667, 0.3333, 0.5101], ["Ga", 0.8333, 0.6667, 0.5101], ["Ga", 0.8333, 0.1667, 0.5101], ["N", 0.1667, 0.6667, 0.4958], ["N", 0.3333, 1.0, 0.4958], ["N", 0.1667, 0.1667, 0.4958], ["N", 0.3333, 0.5, 0.4958], ["N", 0.5, 0.8333, 0.4958], ["N", 0.5, 0.3333, 0.4958], ["N", 0.6667, 0.6667, 0.4958], ["N", 0.8333, 1.0, 0.4958], ["N", 0.6667, 0.1667, 0.4958], ["N", 0.8333, 0.5, 0.4958], ["N", 0.0, 0.8333, 0.4958], ["N", 1.0, 0.3333, 0.4958], ["Ga", 0.1667, 0.6667, 0.4521], ["Ga", 0.3333, 1.0, 0.4521], ["Ga", 0.1667, 0.1667, 0.4521], ["Ga", 0.3333, 0.5, 0.4521], ["Ga", 0.5, 0.8333, 0.4521], ["Ga", 0.5, 0.3333, 0.4521], ["Ga", 0.6667, 0.6667, 0.4521], ["Ga", 0.8333, 1.0, 0.4521], ["Ga", 0.6667, 0.1667, 0.4521], ["Ga", 0.8333, 0.5, 0.4521], ["Ga", 0.0, 0.8333, 0.4521], ["Ga", 1.0, 0.3333, 0.4521], ["N", 0.0, 0.5, 0.4378], ["N", 0.1667, 0.8333, 0.4378], ["N", 0.0, 0.0, 0.4378], ["N", 0.1667, 0.3333, 0.4378], ["N", 0.3333, 0.6667, 0.4378], ["N", 0.3333, 0.1667, 0.4378], ["N", 0.5, 0.5, 0.4378], ["N", 0.6667, 0.8333, 0.4378], ["N", 0.5, 0.0, 0.4378], ["N", 0.6667, 0.3333, 0.4378], ["N", 0.8333, 0.6667, 0.4378], ["N", 0.8333, 0.1667, 0.4378], ["Ga", 0.0, 0.5, 0.3942], ["Ga", 0.1667, 0.8333, 0.3942], ["Ga", 0.0, 0.0, 0.3942], ["Ga", 0.1667, 0.3333, 0.3942], ["Ga", 0.3333, 0.6667, 0.3942], ["Ga", 0.3333, 0.1667, 0.3942], ["Ga", 0.5, 0.5, 0.3942], ["Ga", 0.6667, 0.8333, 0.3942], ["Ga", 0.5, 0.0, 0.3942], ["Ga", 0.6667, 0.3333, 0.3942], ["Ga", 0.8333, 0.6667, 0.3942], ["Ga", 0.8333, 0.1667, 0.3942], ["N", 0.1667, 0.6667, 0.3799], ["N", 0.3333, 1.0, 0.3799], ["N", 0.1667, 0.1667, 0.3799], ["N", 0.3333, 0.5, 0.3799], ["N", 0.5, 0.8333, 0.3799], ["N", 0.5, 0.3333, 0.3799], ["N", 0.6667, 0.6667, 0.3799], ["N", 0.8333, 1.0, 0.3799], ["N", 0.6667, 0.1667, 0.3799], ["N", 0.8333, 0.5, 0.3799], ["N", 0.0, 0.8333, 0.3799], ["N", 1.0, 0.3333, 0.3799], ["H", 0.3333, 1.0, 0.3571], ["H", 0.1667, 0.1667, 0.3571], ["H", 0.3333, 0.5, 0.3571], ["H", 0.5, 0.8333, 0.3571], ["H", 0.6667, 0.6667, 0.3571], ["H", 0.6667, 0.1667, 0.3571], ["H", 0.8333, 0.5, 0.3571], ["H", 0.0, 0.8333, 0.3571], ["H", 1.0, 0.3333, 0.3571], ["Ga", 0.0005, 0.5016, 0.0008], ["Ga", 0.1657, 0.8371, 0.0018], ["Ga", 0.0034, 0.0087, 0.0023], ["Ga", 0.1716, 0.3368, 0.9989], ["Ga", 0.3344, 0.6737, 0.999], ["Ga", 0.3398, 0.1725, 0.9995], ["Ga", 0.5068, 0.5071, 0.9988], ["Ga", 0.6728, 0.8346, 0.9994], ["Ga", 0.4978, 0.0036, 0.0004], ["Ga", 0.6697, 0.3375, 0.0007], ["Ga", 0.8341, 0.6677, 0.003], ["Ga", 0.8358, 0.1689, 0.0003], ["N", 0.1657, 0.6687, 0.0146], ["N", 0.3344, 0.0048, 0.0148], ["N", 0.175, 0.1744, 0.0144], ["N", 0.3373, 0.5061, 0.0128], ["N", 0.5031, 0.8381, 0.0133], ["N", 0.5051, 0.3395, 0.0144], ["N", 0.668, 0.6691, 0.0154], ["N", 0.8347, 0.0049, 0.0153], ["N", 0.668, 0.1692, 0.0139], ["N", 0.8355, 0.5002, 0.0154], ["N", 0.9997, 0.8385, 0.0156], ["N", 0.004, 0.3348, 0.0139], ["Ga", 0.1666, 0.6667, 0.0579], ["Ga", 0.3337, 0.0011, 0.0581], ["Ga", 0.1685, 0.1683, 0.0578], ["Ga", 0.3341, 0.5009, 0.0569], ["Ga", 0.5005, 0.8338, 0.0572], ["Ga", 0.5007, 0.3346, 0.0577], ["Ga", 0.666, 0.6668, 0.0582], ["Ga", 0.8329, 0.0003, 0.0582], ["Ga", 0.6668, 0.1669, 0.0577], ["Ga", 0.8336, 0.4996, 0.0585], ["Ga", 1.0, 0.8341, 0.0585], ["Ga", 0.0008, 0.3332, 0.0576], ["N", 0.0, 0.5, 0.0722], ["N", 0.1667, 0.8333, 0.0722], ["N", 0.0, 0.0, 0.0722], ["N", 0.1667, 0.3333, 0.0722], ["N", 0.3333, 0.6667, 0.0722], ["N", 0.3333, 0.1667, 0.0722], ["N", 0.5, 0.5, 0.0722], ["N", 0.6667, 0.8333, 0.0722], ["N", 0.5, 0.0, 0.0722], ["N", 0.6667, 0.3333, 0.0722], ["N", 0.8333, 0.6667, 0.0722], ["N", 0.8333, 0.1667, 0.0722], ["Ga", 0.0, 0.5, 0.1159], ["Ga", 0.1667, 0.8333, 0.1159], ["Ga", 0.0, 0.0, 0.1159], ["Ga", 0.1667, 0.3333, 0.1159], ["Ga", 0.3333, 0.6667, 0.1159], ["Ga", 0.3333, 0.1667, 0.1159], ["Ga", 0.5, 0.5, 0.1159], ["Ga", 0.6667, 0.8333, 0.1159], ["Ga", 0.5, 0.0, 0.1159], ["Ga", 0.6667, 0.3333, 0.1159], ["Ga", 0.8333, 0.6667, 0.1159], ["Ga", 0.8333, 0.1667, 0.1159], ["N", 0.1667, 0.6667, 0.1302], ["N", 0.3333, 1.0, 0.1302], ["N", 0.1667, 0.1667, 0.1302], ["N", 0.3333, 0.5, 0.1302], ["N", 0.5, 0.8333, 0.1302], ["N", 0.5, 0.3333, 0.1302], ["N", 0.6667, 0.6667, 0.1302], ["N", 0.8333, 1.0, 0.1302], ["N", 0.6667, 0.1667, 0.1302], ["N", 0.8333, 0.5, 0.1302], ["N", 0.0, 0.8333, 0.1302], ["N", 1.0, 0.3333, 0.1302], ["Ga", 0.1667, 0.6667, 0.1738], ["Ga", 0.3333, 1.0, 0.1738], ["Ga", 0.1667, 0.1667, 0.1738], ["Ga", 0.3333, 0.5, 0.1738], ["Ga", 0.5, 0.8333, 0.1738], ["Ga", 0.5, 0.3333, 0.1738], ["Ga", 0.6667, 0.6667, 0.1738], ["Ga", 0.8333, 1.0, 0.1738], ["Ga", 0.6667, 0.1667, 0.1738], ["Ga", 0.8333, 0.5, 0.1738], ["Ga", 0.0, 0.8333, 0.1738], ["Ga", 1.0, 0.3333, 0.1738], ["N", 0.0, 0.5, 0.1881], ["N", 0.1667, 0.8333, 0.1881], ["N", 0.0, 0.0, 0.1881], ["N", 0.1667, 0.3333, 0.1881], ["N", 0.3333, 0.6667, 0.1881], ["N", 0.3333, 0.1667, 0.1881], ["N", 0.5, 0.5, 0.1881], ["N", 0.6667, 0.8333, 0.1881], ["N", 0.5, 0.0, 0.1881], ["N", 0.6667, 0.3333, 0.1881], ["N", 0.8333, 0.6667, 0.1881], ["N", 0.8333, 0.1667, 0.1881], ["Ga", 0.0, 0.5, 0.2318], ["Ga", 0.1667, 0.8333, 0.2318], ["Ga", 0.0, 0.0, 0.2318], ["Ga", 0.1667, 0.3333, 0.2318], ["Ga", 0.3333, 0.6667, 0.2318], ["Ga", 0.3333, 0.1667, 0.2318], ["Ga", 0.5, 0.5, 0.2318], ["Ga", 0.6667, 0.8333, 0.2318], ["Ga", 0.5, 0.0, 0.2318], ["Ga", 0.6667, 0.3333, 0.2318], ["Ga", 0.8333, 0.6667, 0.2318], ["Ga", 0.8333, 0.1667, 0.2318], ["N", 0.1667, 0.6667, 0.246], ["N", 0.3333, 1.0, 0.246], ["N", 0.1667, 0.1667, 0.246], ["N", 0.3333, 0.5, 0.246], ["N", 0.5, 0.8333, 0.246], ["N", 0.5, 0.3333, 0.246], ["N", 0.6667, 0.6667, 0.246], ["N", 0.8333, 1.0, 0.246], ["N", 0.6667, 0.1667, 0.246], ["N", 0.8333, 0.5, 0.246], ["N", 0.0, 0.8333, 0.246], ["N", 1.0, 0.3333, 0.246], ["H", 0.3333, 1.0, 0.2688], ["H", 0.1667, 0.1667, 0.2688], ["H", 0.3333, 0.5, 0.2688], ["H", 0.5, 0.8333, 0.2688], ["H", 0.6667, 0.6667, 0.2688], ["H", 0.6667, 0.1667, 0.2688], ["H", 0.8333, 0.5, 0.2688], ["H", 0.0, 0.8333, 0.2688], ["H", 1.0, 0.3333, 0.2688], ["O", 0.8285, 0.171, 0.9578], ["Tm", 0.3265, 0.343, 0.6922], ["Tm", 0.381, 0.922, 0.8165], ["O", 0.5255, 0.5098, 0.9578], ["Tm", 0.14, 0.5789, 0.8157], ["O", 0.7935, 0.9884, 0.7207], ["Tm", 0.6466, 0.9755, 0.9371], ["O", 0.3288, 0.1771, 0.6655], ["O", 0.9823, 0.4792, 0.6662], ["O", 0.9916, 0.9748, 0.9033], ["O", 0.8137, 0.6951, 0.8999], ["O", 0.6309, 0.656, 0.7144], ["O", 0.0107, 0.0266, 0.962], ["Ti", 0.6529, 0.979, 0.6892], ["Tm", 0.2922, 0.8414, 0.9294], ["O", 0.1902, 0.0346, 0.7759], ["O", 0.1447, 0.3153, 0.6677], ["O", 0.355, 0.5246, 0.8952], ["Ti", 0.8351, 0.3332, 0.9363], ["O", 0.7495, 0.594, 0.7715], ["O", 0.4765, 0.8677, 0.9032], ["Tm", 0.8103, 0.869, 0.875], ["O", 0.7018, 0.6687, 0.8316], ["Ti", 0.4993, 0.172, 0.9318], ["O", 0.6047, 0.7942, 0.7693], ["O", 0.3437, 0.6534, 0.6652], ["O", 0.5274, 0.3341, 0.9073], ["O", 0.4524, 0.3848, 0.844], ["O", 0.1825, 0.1406, 0.8431], ["Tm", 0.6974, 0.5237, 0.9313], ["O", 0.6411, 0.1168, 0.7133], ["O", 0.1832, 0.2219, 0.7297], ["Tm", 0.098, 0.3622, 0.7608], ["O", 0.1272, 0.7597, 0.7981], ["O", 0.7829, 0.0224, 0.8999], ["O", 0.7196, 0.191, 0.774], ["O", 0.8758, 0.8565, 0.7906], ["Tm", 0.6249, 0.0257, 0.8684], ["O", 0.5142, 0.8276, 0.7132], ["Ti", 0.962, 0.6967, 0.8795], ["O", 0.8469, 0.4709, 0.9063], ["O", 0.9871, 0.8221, 0.7233], ["Ti", 0.3087, 0.1751, 0.7506], ["O", 0.9655, 0.4239, 0.7875], ["O", 0.4783, 0.3143, 0.7154], ["O", 1.0, 0.1848, 0.7863], ["O", 0.985, 0.8344, 0.8526], ["O", 0.8395, 0.6582, 0.9627], ["O", 0.996, 0.9802, 0.6681], ["Tm", 0.3805, 0.6854, 0.7522], ["O", 0.5024, 0.5128, 0.6667], ["Tm", 0.0436, 0.0442, 0.8079], ["Tm", 0.8365, 0.1934, 0.8117], ["Tm", 0.9808, 0.8432, 0.9409], ["O", 0.586, 0.8015, 0.8623], ["Tm", 0.9955, 0.1453, 0.9263], ["O", 0.6934, 0.411, 0.816], ["O", 0.603, 0.9879, 0.8159], ["O", 0.2, 0.2272, 0.8998], ["O", 0.643, 0.8258, 0.6653], ["O", 0.6867, 0.3409, 0.9583], ["O", 0.6928, 0.8432, 0.9595], ["O", 0.985, 0.4704, 0.9594], ["Tm", 0.6671, 0.4945, 0.6975], ["O", 0.1823, 0.3403, 0.9567], ["O", 0.3279, 0.0378, 0.7291], ["O", 0.795, 0.4445, 0.7233], ["Tm", 0.1622, 0.5441, 0.6938], ["Tm", 0.9911, 0.1374, 0.6992], ["Tm", 0.8844, 0.6824, 0.8121], ["Ti", 0.5038, 0.6735, 0.69], ["Tm", 0.2537, 0.3464, 0.8591], ["O", 0.837, 0.6683, 0.6674], ["O", 0.4865, 0.0141, 0.9583], ["Tm", 0.6136, 0.9967, 0.7547], ["O", 0.4283, 0.3056, 0.7753], ["O", 0.3447, 0.5353, 0.7151], ["Tm", 0.784, 0.7874, 0.7474], ["O", 0.4531, 0.0771, 0.851], ["O", 0.6567, 0.3244, 0.6674], ["Tm", 0.7728, 0.4016, 0.7697], ["O", 0.9723, 0.5866, 0.8486], ["O", 0.22, 0.6587, 0.8984], ["O", 0.156, 0.8495, 0.9617], ["O", 0.6589, 0.1769, 0.9131], ["Tm", 0.94, 0.3995, 0.8716], ["O", 0.8496, 0.0147, 0.836], ["O", 0.3307, 0.734, 0.8415], ["Tm", 0.3606, 0.3562, 0.9312], ["Tm", 0.1727, 0.5093, 0.9328], ["Tm", 0.5563, 0.4805, 0.8039], ["Tm", 0.1821, 0.0314, 0.8811], ["Tm", 0.5775, 0.2966, 0.8574], ["O", 0.759, 0.2412, 0.8525], ["Tm", 0.182, 0.8431, 0.7523], ["O", 0.3797, 0.2039, 0.9589], ["O", 0.1031, 0.811, 0.9031], ["O", 0.3097, 0.6854, 0.9587], ["Tm", 0.4632, 0.1323, 0.6923], ["O", 0.0072, 0.335, 0.717], ["O", 0.1454, 0.8204, 0.6679], ["Ti", 0.3939, 0.7029, 0.8793], ["O", 0.5201, 0.9988, 0.6647], ["O", 0.9839, 0.3307, 0.9119], ["O", 0.2665, 0.5319, 0.7849], ["O", 0.189, 0.6639, 0.7327], ["Ti", 0.9951, 0.8212, 0.6831], ["O", 0.8232, 0.1339, 0.6681], ["O", 0.3948, 0.8818, 0.7691], ["Tm", 0.6758, 0.8348, 0.815], ["O", 0.0942, 0.3962, 0.8439], ["O", 0.3546, 0.0495, 0.9098], ["Tm", 0.8249, 0.3161, 0.694]]}, "definitions": "The barrier for holes is the channel's valence edge less the insulator's, and that for electrons is the insulator's conduction edge less the channel's. By our own rule, the glass's valence edge passes over one filled level for every 20 anions, which in oxides usually puts it 0.2 to 0.7 eV under the highest, and with nitrogen can put it further. Its conduction edge passes over up to as many empty levels that are spread over fewer than ten atoms.", "run_times": ["r²SCAN and HSE06 on the channel's crystal in our DFT code (4 atoms): 11 s on 16 vCPUs (Intel Xeon).", "melt, quench and vibrations of the glass with PET-MAD, 6 runs (104 atoms): 790 to 1,657 s each on 4 vCPUs (AMD EPYC, Intel Xeon).", "r²SCAN relaxation of the glass in our DFT code, 6 runs (104 atoms): 150 to 540 s each on 16 vCPUs (AMD EPYC, Intel Xeon).", "levels of the glass in our DFT code, once with HSE06 and twice with dielectric-dependent PBE0, 6 runs (104 atoms): 313 to 542 s each on 16 vCPUs (AMD EPYC, Intel Xeon).", "melt and quench of the insulator on the channel with PET-MAD, 10 runs (281 atoms): 773 to 3,051 s each on 16 vCPUs (AMD EPYC, Intel Xeon).", "r²SCAN relaxation of the stack in our DFT code, 10 runs (371 atoms): 393 to 1,721 s each on 16 vCPUs (AMD EPYC, Intel Xeon)."]}